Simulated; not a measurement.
{"formula": "Li2Mn5O10", "space_group": "P-1", "property": "relaxed structure and formation energy", "method": {"name": "r²SCAN+U (U = 1.7 eV on Mn)", "program": "dft", "known_error": "On oxides and halides with a U in our tests, it missed measured formation enthalpies by 0.03 eV per atom and volumes by 1% on average. Its competing phases and elements may have used any of our builds. Put on one zero, their energies agreed within 0.13 meV per atom in nine of ten, but about one magnetic run in fifty ended in another state."}, "notes": ["A learned potential took the relaxation's first steps, and DFT finished it. No distortion of lower symmetry was looked for, except any that an order of spins or orbitals brings, so the crystal may be unstable against one.", "The hull is built from a list of measured and predicted phases of these elements, in the same method. Most of those were relaxed by a learned potential and then loosely by DFT, which in a few left the potential's cell as it was.", "The energies of the metals with a U, and of O₂, F₂ and Cl₂, each have a shift that is fitted to measured formation enthalpies.", "A label such as Mn1 counts that element's sites, in the structure's order.", "The formation energy is relative to bcc Li, Mn's fitted energy and O₂'s fitted energy.", "Its gap is called direct or indirect in the zone of the magnetic cell, which is twice as large as the crystal's primitive cell and folds its bands.", "In our tests on oxides, the gap in r²SCAN with a U missed measured ones by 0.5 eV on average, and was about as often too wide as too narrow.", "r²SCAN+U can choose the wrong magnetic order, or give one to a crystal that really has none."], "caution": "Some of these results are doubtful; see the notes after them.", "structure": {"cell": {"a": 4.933, "b": 5.333, "c": 7.524, "alpha": 110.22, "beta": 100.44, "gamma": 101.8}, "sites": [["Li", "2i", 0.4553, 0.7347, 0.5925], ["Mn", "1a", 0, 0, 0], ["Mn", "2i", 0.1007, 0.2062, 0.6839], ["Mn", "2i", 0.3063, 0.6055, 0.1099], ["O", "2i", 0.0498, 0.5686, 0.8583], ["O", "2i", 0.1157, 0.8484, 0.5556], ["O", "2i", 0.2275, 0.9384, 0.2316], ["O", "2i", 0.3399, 0.2459, 0.9406], ["O", "2i", 0.457, 0.3931, 0.6677]], "relaxed_in": "r²SCAN+U (U = 1.7 eV on Mn)", "before_relaxation": {"source": "a calculated one from the Alexandria database", "space_group": "P-1", "cell": {"a": 5.037, "b": 5.396, "c": 7.653, "alpha": 109.75, "beta": 100.47, "gamma": 101.98}, "sites": [["Li", "2i", 0.4563, 0.7365, 0.591], ["Mn", "1a", 0, 0, 0], ["Mn", "2i", 0.1011, 0.2077, 0.6848], ["Mn", "2i", 0.3061, 0.6056, 0.1088], ["O", "2i", 0.0501, 0.5716, 0.8595], ["O", "2i", 0.1135, 0.8466, 0.556], ["O", "2i", 0.2258, 0.9395, 0.2301], ["O", "2i", 0.3371, 0.2451, 0.9407], ["O", "2i", 0.4566, 0.3943, 0.6676]]}}, "values": {"formation_energy_eV_per_atom": -1.988, "energy_above_hull_meV_per_atom": 50, "band_gap_eV": 1.13, "gap_is_direct": false, "least_direct_gap_eV": 1.22, "density_g_per_cm3": 4.26, "volume_Å3_per_atom": 10.29, "magnetic_order": "antiferromagnetic", "kind_of_order_is_decided_in_this_method": true, "net_moment_μB_per_formula_unit": 0.0, "dimensions_of_bonding": 3, "is_polar": false, "nearest_neighbours_Å": {"Mn–O": 1.81, "Li–O": 1.9}, "neighbours": {"Li": "4 O at 1.90 to 2.09 Å [LiO₄ tetrahedron, angles 102 to 121°]", "Mn1": "6 O (2 at 2.06, 2 at 2.12 and 2 at 2.26 Å) [MnO₆ octahedron, angles 76 to 104°]", "Mn2 and Mn3": "6 O at 1.81 to 2.02 Å [MnO₆ octahedron, uneven bonds, angles 80 to 102°]", "O1": "4 Mn at 1.91 to 2.26 Å", "O2": "2 Mn at 1.81 and 1.84 Å and 1 Li at 1.90 Å", "O3": "3 Mn (1 at 1.85, 1 at 1.95 and 1 at 2.06 Å) and 1 Li at 1.94 Å", "O4": "4 Mn at 1.92 to 2.12 Å", "O5": "2 Mn at 1.86 and 1.88 Å and 2 Li at 2.00 and 2.09 Å"}, "shortest_distances_of_other_pairs_Å": {"Li–Li": 2.58, "Mn–Mn": 2.72, "Li–Mn": 3.27}, "lowest_mixture_of_other_formulas": [{"formula": "Li5Mn7O16", "space_group": "Pnnm", "share_of_atoms": 0.659, "formation_energy_eV_per_atom": -2.078, "structure_is_from": "the Materials Project"}, {"formula": "Mn5O8", "space_group": "C2/m", "share_of_atoms": 0.306, "formation_energy_eV_per_atom": -1.976, "structure_is_from": "the Materials Project"}, {"formula": "MnO2", "space_group": "P4_2/mnm", "share_of_atoms": 0.035, "formation_energy_eV_per_atom": -1.836, "structure_is_from": "the Materials Project"}], "energy_above_that_mixture_meV_per_atom": 50}, "notes_on_the_results": {"notes": ["Through its 4 O, Li shares an edge with 1 Li, and corners with 9 Mn. Through its 6 O, Mn1 shares edges with 6 Mn, and corners with 2 Li and 4 Mn (Mn–O–Mn 165 to 168°). Through its 6 O, Mn2 shares edges with 5 Mn, and corners with 5 Li and 1 Mn (Mn–O–Mn 168°). Through its 6 O, Mn3 shares edges with 7 Mn, and corners with 3 Li and 1 Mn (Mn–O–Mn 165°).", "Learned potentials relaxed some other structures of this formula and put them higher, and DFT didn't calculate them, so one may still be lower.", "The relaxed crystal is itself among the listed phases, one from Alexandria.", "Occupations of the d shells' natural orbitals, out of 1 for each spin, with U = 1.7 eV on Mn: Mn1, majority 1.00 × 2, 0.99, 0.97, 0.91 and minority 0.12, 0.09, 0.04, 0.03, 0.02; Mn2, majority 0.99 × 3, 0.51, 0.48 and minority 0.32, 0.31, 0.15, 0.13, 0.11; Mn3, majority 0.99 × 3, 0.54, 0.51 and minority 0.31, 0.30, 0.14, 0.11, 0.10."]}, "run_times": {"relaxation_and_ground_state": ["The learned potential PET-OMat, first guess at the structure, which DFT may not use (17 atoms): 8 s on 4 vCPUs (AMD EPYC).", "r²SCAN+U single point, 32 runs (spin-polarised): from 7 s (17 atoms, 40 k-points, light settings) to 2.4 min (34 atoms, 120 k-points) on 4 vCPUs, summing to 11 min.", "r²SCAN+U single point, 9 runs (spin-polarised, light settings): from 6 s (34 atoms, 20 k-points) to 19 s (68 atoms, 12 k-points) on 16 vCPUs (AMD EPYC), summing to 90 s.", "r²SCAN+U single point, 2 runs (spin-polarised): 4 s (34 atoms, 120 k-points) and 4 s (17 atoms, 240 k-points) on one H100 GPU.", "r²SCAN+U relaxation, 4 runs (spin-polarised): from 19 s (17 atoms, 60 k-points, 7 steps) to 43 s (34 atoms, 120 k-points, 4 steps) on 16 vCPUs (AMD EPYC), summing to 1.9 min.", "r²SCAN+U single point with band energies, 2 runs (34 atoms, 120 k-points, spin-polarised): 31 s (bands at 15 k-points) and 68 s (bands at 108 k-points) on 16 vCPUs (AMD EPYC).", "r²SCAN+U single point with band energies (34 atoms, 120 k-points, bands at 44 k-points, spin-polarised): 4 s on one H100 GPU.", "Together these used 2.1 vCPU-hours and 11 s of an H100."]}}